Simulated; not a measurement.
{"formula": "Ba2MgAu6Al", "space_group": "R-3m", "property": "Mössbauer parameters", "of": {"nucleus": "197Au"}, "method": {"name": "r²SCAN", "program": "dft", "known_error": "Those of linear gold(I) were 11 to 38% too small, and those of square-planar gold(III) up to 1.9 mm/s off, most of all where the measured one is near zero."}, "notes": ["Spin–orbit coupling is left out, which can move the gradients at and beside Au. In our tests it moved some heavy elements' by next to nothing, and Bi's in Bi₂Se₃ by over half.", "The line was fitted to shifts from −1.47 to +2.45 mm/s, so one outside that range may be further off."], "structure": {"cell": {"a": 6.893, "c": 18.303}, "sites": [["Ba", "6c", 0, 0, 0.2829], ["Mg", "3a", 0, 0, 0], ["Au", "18h", 0.1384, 0.8616, 0.1147], ["Al", "3b", 0, 0, 0.5]], "relaxed_in": "r²SCAN", "starting_structure": "a calculated one from the Alexandria database"}, "values": {"sites": {"Au": {"isomer_shift_mm_per_s": null, "quadrupole_splitting_mm_per_s": -2.07, "Vzz_1e21_V_per_m2": -18.7, "asymmetry": 0.49, "Vzz_axis": "towards a neighbouring Al"}}}, "ground_state": {"method": "r²SCAN", "program": "dft", "energy_above_hull_meV_per_atom": 83, "magnetic_order": "none"}, "notes_on_the_results": {"notes": ["The parameters are for atoms at rest. Velocities are for the γ ray of 77.3 keV. The splitting has the sign of eQVzz, for the ground level's tabulated quadrupole moment Q of +547 mb (Stone, IAEA, INDC(NDS)-0833, 2021).", "At Au the isomer shift comes out as +4.92 mm/s.", "By Löwdin's projections in the DFT code, Au's d orbitals hold 9.74 electrons, and dxy + dx²−y² − (dxz + dyz)/2 − dz² is +0.06, with z along the axis of Vzz. These counts move charge from anions to cations, so they compare only between sites with like neighbours, and to about 0.03 electron. A positive imbalance makes Vzz more positive, but uneven p orbitals, which aren't counted, often outweigh it.", "The isomer shift is against a source in Pt, from the density at the nucleus by a straight line that is fitted to the measured shifts of 12 sites. It misses those by nearly a fifth of their range, so the shift isn't given as a value."]}, "run_times": {"this_property": ["r²SCAN single point with electric field gradients (10 atoms, 12×12×12 k-mesh): 2.7 min on 4 vCPUs (Intel Xeon).", "r²SCAN single point with electric field gradients on a coarser k-mesh as a check (10 atoms, 9×9×9 k-mesh): 54 s on 4 vCPUs (Intel Xeon).", "r²SCAN single point (10 atoms, 7×7×7 k-mesh): 45 s on 4 vCPUs (Intel Xeon).", "Together these used 17 vCPU-minutes."]}}